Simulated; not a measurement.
{"formula": "Cs2Ni3S4", "space_group": "P6_3/mmc", "property": "band gap", "method": {"name": "HSE06, without phonons or spin–orbit coupling, but for the values that name the coupling", "program": "dft", "known_error": "In our tests on eight compounds of Cr, Fe, Co or Ni without moments, HSE06's gap was always wider than the measured one, by 0.5 to 2.3 eV, about as much as it lay above plain r²SCAN's."}, "notes": ["HSE06's band edges were sought on its k-mesh, at points where the ground state's bands lie at or near their edges, and where its own levels pointed to a narrower gap. So a place that symmetry doesn't fix is usually taken from those bands, and is only rough.", "Coordinates of k are in the reciprocal axes of the conventional cell."], "structure": {"cell": {"a": 5.81, "c": 14.951}, "sites": [["Cs", "4f", "1/3", "2/3", 0.0877], ["Ni", "6h", 0.8337, 0.6674, 0.25], ["S", "4e", 0, 0, 0.1548], ["S", "4f", "1/3", "2/3", 0.6548]], "relaxed_in": "r²SCAN+rVV10", "starting_structure": "a calculated one from the Materials Project"}, "values": {"band_gap_eV": 2.38, "gap_type": "indirect", "valence_top_at": "K", "conduction_bottom_at": "near k = (0.21, 0.16, 0)", "least_direct_gap_eV": 2.73, "least_direct_gap_at": "near k = (0.21, 0.21, 0)", "band_gap_with_spin_orbit_eV": 2.38}, "ground_state": {"method": "r²SCAN+rVV10", "program": "dft", "energy_above_hull_meV_per_atom": 0, "band_gap_eV": 1.12, "magnetic_order": "none"}, "notes_on_the_results": {"notes": ["Spin–orbit coupling doesn't change the gap in r²SCAN on this structure, and so is taken not to change HSE06's."]}, "run_times": {"this_property": ["HSE06 single point with band energies (18 atoms, 50 k-points, bands at 6 k-points): 68 s on 16 vCPUs (AMD EPYC).", "r²SCAN single point, 2 runs (18 atoms): 14 s (32 k-points) and 19 s (147 k-points) on 4 vCPUs (AMD EPYC).", "r²SCAN single point with band energies, 3 runs (18 atoms, 32 k-points): from 10 s (bands at 33 k-points) to 11 s (bands at 42 k-points) on 16 vCPUs (AMD EPYC), summing to 31 s.", "r²SCAN+SOC single point with band energies (18 atoms, 32 k-points, with a search for the band edges over many further k-points): 20 s on 16 vCPUs (AMD EPYC).", "Together these used 34 vCPU-minutes.", "Of these, the runs added for a study of the band edges with spin–orbit coupling (methods run: r²SCAN, r²SCAN+SOC) used 16 vCPU-minutes.", "A calculation may also rest on runs that weren't added for it."]}}